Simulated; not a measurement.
{"formula": "SrBiO3", "space_group": "P2_1/c", "property": "core-level binding energy in X-ray photoemission", "of": {"line": "O 1s"}, "method": {"name": "HSE06 without the valence electrons' spin–orbit coupling, with a core electron taken out of one atom in a supercell of 40 atoms, and the valence electrons relaxed (ΔSCF)", "program": "dft", "known_error": "In our tests without moments, this calculation in HSE06 missed 25 measured lines of B to Ti by 0.45 eV on average, mostly on the low side."}, "notes": ["The hole leaves the supercell charged. The DFT code adds 0.35 eV for its periodic images, with the electrons' permittivity of 6.8 to 7.2 that it gives in r²SCAN.", "Counted from the valence band's top, an energy tells as much of that top as of the atom's charge, and a spectrum that is counted from the Fermi level would lie higher.", "The sites of O are numbered as the structure lists them, and a value without a site is the mean over its atoms.", "The energies are the calculation's own, with no measured line to set their scale. In the supercell, the DFT code's search for a lower state of the electrons was off. Satellites, vibrations and surfaces are left out.", "The remaining notes are on the crystal's structure and ground state.", "With spin–orbit coupling a gap in r²SCAN is usually too narrow, so it needn't be nearer the real one than the gap without."], "caution": "The crystal's structure or ground state is in some doubt; see the notes after the results.", "structure": {"cell": {"a": 5.948, "b": 6.128, "c": 10.362, "beta": 124.94}, "sites": [["Sr", "4e", 0.2365, 0.0502, 0.7507], ["Bi", "2a", 0, 0, 0], ["Bi", "2d", 0.5, 0, 0.5], ["O", "4e", 0.1298, 0.2154, 0.4413], ["O", "4e", 0.2344, 0.6932, 0.4476], ["O", "4e", 0.3419, 0.0417, 0.2376]], "relaxed_in": "r²SCAN", "starting_structure": "a measured one from the Crystallography Open Database"}, "values": {"binding_energy_from_the_valence_band_top_eV": 527.37, "binding_energy_from_the_valence_band_top_by_site_eV": {"O1": 527.34, "O2": 527.41, "O3": 527.35}, "counted_from": "the valence band's top"}, "ground_state": {"method": "r²SCAN", "program": "dft", "energy_above_hull_meV_per_atom": 0, "magnetic_order": "none"}, "notes_on_the_results": {"notes": ["The same calculation in plain r²SCAN gives a mean of 528.40 eV. Part of that difference is the core's own, and alike in all of the element's crystals.", "The remaining notes are on the crystal's structure and ground state.", "Learned potentials relaxed some other structures of this formula and put them higher, and DFT didn't calculate them, so one may still be lower.", "At its size, the gap in r²SCAN is typically 20 to 40% too narrow, by our tests, and can be under half the real one."]}, "run_times": {"this_property": ["HSE06 single point (20 atoms, 36 k-points): 66 s on 16 vCPUs (AMD EPYC).", "r²SCAN DFPT permittivity and Born charges with their ground state (20 atoms, 96 k-points, 800-point k-mesh for the field's response in a reduced basis): 4.6 min on 16 vCPUs (AMD EPYC).", "pydefect, image-charge correction: 1 s on 4 vCPUs (Intel Xeon).", "HSE06 ΔSCF core-level binding energy from a ground state and a spin-polarised core-hole run, 3 runs (40 atoms, 18 k-points): 8.9 to 9.4 min each on 32 vCPUs (AMD EPYC), summing to 28 min.", "r²SCAN single point (20 atoms, 36 k-points): 7 s on 4 vCPUs (AMD EPYC).", "r²SCAN ΔSCF core-level binding energy from a ground state and a spin-polarised core-hole run, 3 runs (40 atoms, 18 k-points): 43 to 61 s each on 16 vCPUs (AMD EPYC), summing to 2.7 min.", "Together these used 17 vCPU-hours."]}}